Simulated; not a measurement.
{"formula": "SrNiPdSb2", "space_group": "P4/nmm", "property": "relaxed structure and formation energy", "method": {"name": "r²SCAN", "program": "dft", "known_error": "On compounds other than oxides and halides in our tests, it missed measured formation enthalpies by 0.06 eV per atom and volumes by 1.6% on average. Its competing phases and elements may have used any of our builds. Put on one zero, their energies agreed within 0.13 meV per atom in nine of ten, but about one magnetic run in fifty ended in another state."}, "notes": ["A learned potential took the relaxation's first steps, and DFT finished it. No distortion of lower symmetry was looked for, except any that an order of spins or orbitals brings, so the crystal may be unstable against one.", "The values with spin–orbit coupling rest on a further run, with no atom moved. All the others leave it out.", "The hull is built from a list of measured and predicted phases of these elements, in the same method. Most of those were relaxed by a learned potential and then loosely by DFT, which in a few left the potential's cell as it was.", "In our tests the cohesive energies of 22 transition metals missed by 0.4 eV per atom on average, and a compound carries its elements' errors in proportion.", "The states at the Fermi level are averaged over about 0.1 eV.", "A label such as Sb1 counts that element's sites, in the structure's order.", "Our list of phases has no other structure of this formula, so none was compared."], "structure": {"origin_choice": 2, "cell": {"a": 4.549, "c": 10.745}, "sites": [["Sr", "2c", 0.25, 0.25, 0.2358], ["Ni", "2a", 0.75, 0.25, 0], ["Pd", "2c", 0.25, 0.25, 0.6387], ["Sb", "2b", 0.75, 0.25, 0.5], ["Sb", "2c", 0.25, 0.25, 0.8882]], "relaxed_in": "r²SCAN", "before_relaxation": {"source": "a calculated one from the Open Quantum Materials Database", "space_group": "P4/nmm", "origin_choice": 2, "cell": {"a": 4.601, "c": 10.705}, "sites": [["Sr", "2c", 0.25, 0.25, 0.2372], ["Ni", "2a", 0.75, 0.25, 0], ["Pd", "2c", 0.25, 0.25, 0.6371], ["Sb", "2b", 0.75, 0.25, 0.5], ["Sb", "2c", 0.25, 0.25, 0.8879]]}}, "values": {"formation_energy_eV_per_atom": -0.678, "energy_above_hull_meV_per_atom": 31, "cohesive_energy_eV_per_atom": 3.81, "band_gap_eV": 0.0, "states_at_fermi_level_per_eV_per_atom": 0.52, "unenhanced_sommerfeld_coefficient_mJ_per_K2_per_mol_of_atoms": 1.22, "density_g_per_cm3": 7.41, "volume_Å3_per_atom": 22.23, "magnetic_order": "none", "formation_energy_with_spin_orbit_eV_per_atom": -0.674, "band_gap_with_spin_orbit_eV": 0.0, "states_at_fermi_level_with_spin_orbit_per_eV_per_atom": 0.52, "dimensions_of_bonding": 3, "is_polar": false, "nearest_neighbours_Å": {"Ni–Sb": 2.57, "Pd–Sb": 2.68, "Sr–Ni": 3.4}, "neighbours": {"Sr": "4 Ni at 3.40 Å, 9 Sb (4 at 3.48, 4 at 3.64 and 1 at 3.73 Å) and 4 Pd at 3.49 Å", "Ni": "4 Sb at 2.57 Å, 4 Ni at 3.22 Å and 4 Sr at 3.40 Å", "Pd": "5 Sb (1 at 2.68 and 4 at 2.72 Å) and 4 Sr at 3.49 Å", "Sb1": "4 Pd at 2.72 Å, 4 Sb at 3.22 Å and 4 Sr at 3.64 Å [distorted cuboctahedron]", "Sb2": "4 Ni at 2.57 Å, 1 Pd at 2.68 Å and 4 Sr at 3.48 Å [1 more Sr at 3.73 Å]"}, "lowest_mixture_of_other_formulas": [{"formula": "SrPdSb", "space_group": "P-6m2", "share_of_atoms": 0.6, "formation_energy_eV_per_atom": -1.013, "structure_is_by_analogy": true}, {"formula": "NiSb", "space_group": "P6_3/mmc", "share_of_atoms": 0.4, "formation_energy_eV_per_atom": -0.255, "structure_is_from": "the Materials Project"}], "energy_above_that_mixture_meV_per_atom": 31}, "notes_on_the_results": {"notes": ["The formation energy is relative to fcc Sr (ferromagnetic in r²SCAN, unlike the real metal; the moments lower that metal by about 8 meV per Sr atom), ferromagnetic fcc Ni, fcc Pd (ferromagnetic in r²SCAN, unlike the real metal; the moments lower that metal by about 10 meV per Pd atom) and rhombohedral Sb.", "No lower state came from starting with parallel or opposed spins."]}, "run_times": {"relaxation_and_ground_state": ["The learned potential PET-OMat, first guess at the structure, which DFT may not use (10 atoms): 10 s on 4 vCPUs (AMD EPYC).", "r²SCAN single point, 8 runs: from 12 s (10 atoms, 144 k-points, light settings) to 45 s (20 atoms, 72 k-points, spin-polarised, light settings) on 4 vCPUs (AMD EPYC), summing to 3.0 min.", "r²SCAN single point, 2 runs (20 atoms, 72 k-points, spin-polarised, light settings): 17 to 20 s each on 16 vCPUs (AMD EPYC).", "r²SCAN relaxation (10 atoms, 192 k-points, 4 steps): 9 s on 16 vCPUs (AMD EPYC).", "r²SCAN single point with band energies (10 atoms, 196 k-points, bands at 121 k-points): 12 s on 16 vCPUs (AMD EPYC).", "r²SCAN single point with density of states (10 atoms, 147 k-points, 1,176-point k-mesh for the density of states): 9 s on 16 vCPUs (AMD EPYC).", "r²SCAN+SOC single point with density of states (10 atoms, 147 k-points, 1,176-point k-mesh for the density of states): 36 s on 16 vCPUs (AMD EPYC).", "Together these used 40 vCPU-minutes."]}}